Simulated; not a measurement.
{"formula": "Ba2YGaS5", "space_group": "P-1", "property": "vacancy", "of": {"defect": "S vacancy", "site": ["S", "2i", -0.0052, 0.2429, 0.4949], "charge": 0}, "method": {"name": "r²SCAN+rVV10 supercell, relaxed in a fixed cell", "program": "dft", "known_error": "In 25 pure metals the vacancy's energy was 0.3 eV from the measured one on average and up to 1.1 eV off, and five vacancies other than O's in compounds with a gap were 0.2 to 1.1 eV too low; no alloy or metallic compound was checked, and of magnetic compounds only two oxides, whose O vacancies were 0.3 and 0.9 eV too high."}, "notes": ["It is in a supercell of 72 atoms that repeats every 12.5 Å.", "In the compound the chemical potential of S is at most its element's, and wherever it is lower, the vacancy costs less by as much.", "Only the neutral defect was calculated, though in a crystal with a gap a charged one may cost less.", "An element's sites are numbered in the order in which the structure lists them.", "The remaining notes are on the crystal's structure and ground state.", "The gap in r²SCAN+rVV10 is typically 20 to 30% too narrow, by our tests."], "values": {"formation_energy_with_its_atom_put_in_its_element_eV": 2.7, "the_same_with_no_atom_moved_eV": 3.34, "element_as": "orthorhombic S₈ (space group Fddd)", "change_of_net_moment_muB": 0.0}, "structure": {"cell": {"a": 7.045, "b": 8.379, "c": 9.061, "alpha": 103.61, "beta": 103.15, "gamma": 107.5}, "sites": [["Ba", "2i", 0.1306, 0.4755, 0.2878], ["Ba", "2i", 0.1659, 0.9916, 0.2967], ["Y", "2i", 0.4964, 0.2293, 0.9976], ["Ga", "2i", 0.3047, 0.3712, 0.6876], ["S", "2i", -0.0052, 0.2429, 0.4949], ["S", "2i", 0.209, 0.9119, 0.9469], ["S", "2i", 0.2153, 0.4079, 0.9239], ["S", "2i", 0.4819, 0.6478, 0.6893], ["S", "2i", 0.4876, 0.1892, 0.6866]], "relaxed_in": "r²SCAN+rVV10", "starting_structure": "a guess, made by putting other elements into another crystal's structure, and relaxing or resizing it with learned potentials"}, "ground_state": {"method": "r²SCAN+rVV10", "program": "dft", "energy_above_hull_meV_per_atom": 0, "magnetic_order": "none"}, "notes_on_the_results": {"notes": ["Of the sites that DFT relaxed, the cheapest is S1.", "Relaxing moves the nearest atom, Ga, by 0.46 Å inwards. The only distance that shortens by 0.4 Å or more, to under 3.6 Å, is Ba–Ga, from 3.94 to 3.54 Å.", "The crystal's gap in r²SCAN+rVV10 is 2.39 eV, and the vacancy leaves 2.0 electrons in it, about 0.6 eV above the valence band.", "A learned potential (PET-OMat) gave DFT its first guesses, and found no other low minimum by pushing the atoms around this vacancy. From the undistorted crystal, DFT reached the same energy. Also relaxed: S4, 0.45 eV higher (its largest move is Ga's 0.51 Å and its highest filled level lies about 0.6 eV above the valence band); S5, 0.47 eV higher (its largest move is Ga's 0.47 Å and its highest filled level lies about 0.6 eV above the valence band); S3, 0.77 eV higher (its largest move is Ga's 0.52 Å and its highest filled level lies about 0.7 eV above the valence band). A further site was relaxed only with that potential, which puts S2 higher, though it can misrank them."]}, "run_times": {"this_property": ["The learned potential PET-OMat, relaxations of a supercell with a vacancy (71 atoms, 5 defect positions): 27 s on 16 vCPUs (Intel Xeon).", "r²SCAN+rVV10 relaxation in a fixed cell, 9 runs (4 k-points): from 24 s (72 atoms, 5 steps) to 76 s (71 atoms, 8 steps) on 16 vCPUs (Intel Xeon), summing to 6.9 min.", "r²SCAN+rVV10 single point, 22 runs: from 6 s (18 atoms, 48 k-points) to 68 s (71 atoms, 12 k-points) on 16 vCPUs, summing to 15 min.", "r²SCAN+rVV10 single point (18 atoms, 16 k-points): 22 s on 4 vCPUs (Intel Xeon).", "Together these used 5.9 vCPU-hours.", "Its runs, timed or not, include those on the perfect crystal, but not any shared ones behind its element's energy."]}}